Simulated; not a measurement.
{"formula": "MgRhZn", "space_group": "Amm2", "property": "relaxed structure and formation energy", "method": {"name": "r²SCAN", "program": "dft", "known_error": "On alloys and other crystals with few anions or none in our tests, it missed measured formation enthalpies by 0.05 eV per atom and volumes by 1.5% on average. Its competing phases and elements may have used any of our builds. Put on one zero, their energies agreed within 0.13 meV per atom in nine of ten, but about one magnetic run in fifty ended in another state."}, "notes": ["A learned potential took the relaxation's first steps, and DFT finished it. No distortion of lower symmetry was looked for, except any that an order of spins or orbitals brings, so the crystal may be unstable against one.", "The hull is built from a list of measured and predicted phases of these elements, in the same method. Most of those were relaxed by a learned potential and then loosely by DFT, which in a few left the potential's cell as it was.", "In our tests the cohesive energies of 22 transition metals missed by 0.4 eV per atom on average, and a compound carries its elements' errors in proportion.", "The states at the Fermi level are averaged over about 0.1 eV.", "A label such as Mg1 counts that element's sites, in the structure's order.", "The formation energy is relative to hcp Mg, fcc Rh and hcp Zn."], "values": {"formation_energy_eV_per_atom": -0.431, "energy_above_hull_meV_per_atom": 17, "cohesive_energy_eV_per_atom": 3.31, "band_gap_eV": 0.0, "states_at_fermi_level_per_eV_per_atom": 0.24, "unenhanced_sommerfeld_coefficient_mJ_per_K2_per_mol_of_atoms": 0.56, "density_g_per_cm3": 7.31, "volume_Å3_per_atom": 14.59, "magnetic_order": "none", "dimensions_of_bonding": 3, "is_polar": true, "nearest_neighbours_Å": {"Mg–Rh": 2.6, "Mg–Zn": 2.65, "Rh–Zn": 2.67}, "neighbours": {"Mg1": "4 Rh (2 at 2.60 and 2 at 2.82 Å), 4 Zn at 2.65 Å and 4 Mg (2 at 2.87 and 2 at 3.11 Å)", "Mg2": "6 Rh (2 at 2.63 and 4 at 2.69 Å), 2 Zn at 2.72 Å and 4 Mg (2 at 2.87 and 2 at 3.11 Å)", "Rh1": "4 Mg (2 at 2.60 and 2 at 2.63 Å), 6 Zn (4 at 2.67 and 2 at 2.77 Å) and 2 Rh at 3.11 Å", "Rh2": "4 Zn (2 at 2.67 and 2 at 2.74 Å), 6 Mg (4 at 2.69 and 2 at 2.82 Å) and 2 Rh at 3.11 Å", "Zn1": "6 Rh (4 at 2.67 and 2 at 2.74 Å), 4 Zn (2 at 2.69 and 2 at 3.11 Å) and 2 Mg at 2.72 Å", "Zn2": "4 Mg at 2.65 Å, 4 Rh (2 at 2.67 and 2 at 2.77 Å) and 4 Zn (2 at 2.69 and 2 at 3.11 Å)"}, "lowest_mixture_of_other_formulas": [{"formula": "Mg6Rh5Zn", "space_group": "Immm", "share_of_atoms": 0.4, "formation_energy_eV_per_atom": -0.474, "structure_is_from": "Alexandria"}, {"formula": "Mg2RhZn3", "space_group": "R-3m", "share_of_atoms": 0.333, "formation_energy_eV_per_atom": -0.399, "structure_is_from": "Alexandria"}, {"formula": "MgRh5Zn6", "space_group": "Immm", "share_of_atoms": 0.267, "formation_energy_eV_per_atom": -0.472, "structure_is_from": "Alexandria"}], "energy_above_that_mixture_meV_per_atom": 17}, "structure": {"cell": {"a": 4.248, "b": 3.113, "c": 13.239}, "sites": [["Mg", "2a", 0, 0, 0], ["Mg", "2a", 0, 0, 0.318], ["Rh", "2a", 0, 0, 0.6577], ["Rh", "2b", 0.5, 0, 0.8599], ["Zn", "2b", 0.5, 0, 0.1892], ["Zn", "2b", 0.5, 0, 0.5236]], "relaxed_in": "r²SCAN", "before_relaxation": {"source": "a calculated one from the Alexandria database", "space_group": "Amm2", "cell": {"a": 4.301, "b": 3.141, "c": 13.396}, "sites": [["Mg", "2a", 0, 0, 0], ["Mg", "2a", 0, 0, 0.3186], ["Rh", "2a", 0, 0, 0.6579], ["Rh", "2b", 0.5, 0, 0.8618], ["Zn", "2b", 0.5, 0, 0.1913], ["Zn", "2b", 0.5, 0, 0.5253]]}}, "notes_on_the_results": {"notes": ["Another structure of this formula, one built by analogy with a form of MgCoZn, in space group Imma, lies 9 meV per atom below the crystal. That structure has a formation energy of −0.440 eV per atom and 15.6 Å³ per atom, and is listed with 6 atoms in its primitive cell. On its own mesh of k-points, that structure's gap is zero in r²SCAN.", "No lower state came from starting with parallel spins."]}, "run_times": {"relaxation_and_ground_state": ["The learned potential PET-MAD, first guess at the structure, which DFT may not use (6 atoms): 10 s on 4 vCPUs (AMD EPYC).", "r²SCAN single point, 5 runs (6 atoms): from 14 s (144 k-points, spin-polarised) to 41 s (450 k-points, spin-polarised, light settings) on 4 vCPUs (Intel Xeon), summing to 1.9 min.", "r²SCAN relaxation (6 atoms, 450 k-points, 5 steps): 42 s on 4 vCPUs (Intel Xeon).", "r²SCAN single point with band energies (6 atoms, 560 k-points, bands at 418 k-points): 21 s on 16 vCPUs (Intel Xeon).", "Together these used 17 vCPU-minutes."]}}